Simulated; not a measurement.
{"formula": "MgCd2Se2S", "space_group": "Cmc2_1", "property": "point defect", "of": {"defect": "S vacancy"}, "method": {"name": "HSE06 supercell at one k-point, with the atoms held where r²SCAN+rVV10 left them after a search in PBEsol, and corrected for its size", "program": "VASP 6.6.1, with our DFT code for the band gap and the permittivities, and pydefect 0.10.1 for the correction", "known_error": "Seven anion vacancies' levels were 0.5 eV from measured ones on average."}, "notes": ["Charges from +2 to 0 were calculated, in a supercell of 48 atoms whose images lie 10.0 Å apart. There, at one mean-value k-point, away from Γ, VASP relaxed seven defect structures with PBEsol, and then, with r²SCAN+rVV10, the best at each charge that the defect held. A relaxation stops, often at its first step in the second functional, once it is predicted to gain under 4 meV more in the first or 8 meV in the second, and that gain is counted. One that runs out of steps may have up to 50 meV left. The size correction (after Kumagai and Oba) uses a static permittivity of 8.1 to 8.7 by axis.", "The remaining notes are on the crystal's structure and ground state.", "The gap in r²SCAN+rVV10 is typically 20 to 30% too narrow, by our tests."], "caution": "Some of these results are doubtful; see the notes after them.", "structure": {"cell": {"a": 12.679, "b": 7.286, "c": 6.844}, "sites": [["Mg", "4a", 0, 0.153, 0], ["Cd", "8b", 0.1608, 0.3266, 0.4818], ["Se", "8b", 0.1607, 0.327, 0.869], ["S", "4a", 0, 0.1538, 0.3571]], "relaxed_in": "r²SCAN+rVV10", "starting_structure": "a calculated one from the Alexandria database"}, "values": {"host_band_gap_eV": 2.46, "stable_charges": [2, 0], "further_charges_may_be_stable": true, "transition_levels": [{"charges": "+2/0", "above_valence_band_eV": 1.31, "below_conduction_band_eV": 1.15}]}, "ground_state": {"method": "r²SCAN+rVV10", "program": "our DFT code", "energy_above_hull_meV_per_atom": 42, "magnetic_order": "none"}, "notes_on_the_results": {"notes": ["VASP then ran HSE06 on three of the defect's structures and on the perfect cell, with the atoms held. Those are the states that were stable in r²SCAN or might become so, and the hybrid hasn't tested any other charge. The valence-band top is the perfect cell's highest level, moved by r²SCAN's step from its k-point to the true top, and the gap of 2.5 eV is HSE06's by our DFT code.", "As the Fermi level rises through the gap, the defect's charge goes from +2 to 0. (+2/0) lies 1.31 eV above the valence-band top and 1.15 eV below the conduction-band bottom. It takes more than one electron at once (negative U), and there the charge +1 lies 0.39 eV higher. No negative state was found to be stable in the gap.", "Counting from the valence-band top, the study from r²SCAN+rVV10's energies, in the same gap, has (+2/0) at 1.11 eV.", "At a charge of +2, its 2 nearest Mg (at first 2.44 Å away) move about 0.7 Å outwards, and its 2 nearest Cd (at first 2.54 Å away) move about 0.65 Å outwards. At a charge of 0, its 2 nearest Mg (at first 2.44 Å away) move about 0.05 Å outwards, and its 2 nearest Cd (at first 2.54 Å away) move about 0.6 Å inwards.", "No run was made at a negative charge, since the search stops where PBEsol shows no level of the defect's own for more electrons, so such a state isn't ruled out.", "HSE06 often makes so wide a gap too narrow, by a few tenths of an eV or, in the widest, by over 2 eV, so levels may lie further from one edge or both than is given, and one just inside the true gap may be missed."]}, "run_times": {"this_property": ["Our DFT code, r²SCAN single point, 2 runs (12 atoms): 14 s (36 k-points) and 30 s (120 k-points) on 4 vCPUs (AMD EPYC).", "Our DFT code, r²SCAN single point with band energies, 2 runs (12 atoms, 36 k-points): 13 s (bands at 4 k-points) and 38 s (bands at 55 k-points) on 4 vCPUs (AMD EPYC).", "Our DFT code, HSE06 single point with band energies (12 atoms, 36 k-points, bands at 1 k-point): 86 s on 16 vCPUs (AMD EPYC).", "Our DFT code, r²SCAN single point with band energies (12 atoms, 64 k-points, bands at 4 k-points): 12 s on 4 vCPUs (AMD EPYC 9R45).", "Our DFT code, r²SCAN DFPT Γ-point phonons, permittivity and Born charges with their ground state (12 atoms, 60 k-points, 5×5×5 k-mesh for the density and further k-points of its own for the field's response): 7.2 min on 4 vCPUs (Intel Xeon 6975P-C).", "pydefect, finite-size charge corrections, 8 runs: 2 to 3 s each on 4 vCPUs (AMD EPYC), summing to 19 s.", "Its runs, timed or not, include those on the perfect crystal, and the semilocal search for the defect's structures."]}}